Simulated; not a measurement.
{"formula": "SrZn2InGe", "space_group": "I4mm", "property": "relaxed structure and formation energy", "method": {"name": "r²SCAN", "program": "dft", "known_error": "On alloys and other crystals with few anions or none in our tests, it missed measured formation enthalpies by 0.05 eV per atom and volumes by 1.5% on average. Its competing phases and elements may have used any of our builds. Put on one zero, their energies agreed within 0.13 meV per atom in nine of ten, but about one magnetic run in fifty ended in another state."}, "notes": ["A learned potential took the relaxation's first steps, and DFT finished it. No distortion of lower symmetry was looked for, except any that an order of spins or orbitals brings, so the crystal may be unstable against one.", "The hull is built from a list of measured and predicted phases of these elements, in the same method. Most of those were relaxed by a learned potential and then loosely by DFT, which in a few left the potential's cell as it was.", "The states at the Fermi level are averaged over about 0.1 eV.", "Our list of phases has no other structure of this formula, so none was compared."], "structure": {"cell": {"a": 4.4, "c": 11.398}, "sites": [["Sr", "2a", 0, 0, 0], ["Zn", "4b", 0, 0.5, 0.2343], ["In", "2a", 0, 0, 0.3722], ["Ge", "2a", 0, 0, 0.6106]], "relaxed_in": "r²SCAN", "before_relaxation": {"source": "a calculated one from the Open Quantum Materials Database", "space_group": "I4mm", "cell": {"a": 4.418, "c": 11.575}, "sites": [["Sr", "2a", 0, 0, 0], ["Zn", "4b", 0, 0.5, 0.2327], ["In", "2a", 0, 0, 0.3719], ["Ge", "2a", 0, 0, 0.6085]]}}, "values": {"formation_energy_eV_per_atom": -0.388, "energy_above_hull_meV_per_atom": 32, "cohesive_energy_eV_per_atom": 2.59, "band_gap_eV": 0.0, "states_at_fermi_level_per_eV_per_atom": 0.22, "unenhanced_sommerfeld_coefficient_mJ_per_K2_per_mol_of_atoms": 0.52, "density_g_per_cm3": 6.11, "volume_Å3_per_atom": 22.06, "magnetic_order": "none", "dimensions_of_bonding": 3, "is_polar": true, "nearest_neighbours_Å": {"Zn–Ge": 2.61, "Zn–In": 2.7, "Sr–Ge": 3.36}, "neighbours": {"Sr": "4 Ge at 3.36 Å, 4 In at 3.44 Å and 8 Zn (4 at 3.46 and 4 at 3.74 Å)", "Zn": "2 Ge at 2.61 Å, 2 In at 2.70 Å, 4 Zn at 3.11 Å and 4 Sr (2 at 3.46 and 2 at 3.74 Å)", "In": "4 Zn at 2.70 Å, 1 Ge at 2.72 Å and 4 Sr at 3.44 Å", "Ge": "4 Zn at 2.61 Å, 1 In at 2.72 Å and 4 Sr at 3.36 Å"}, "lowest_mixture_of_other_formulas": [{"formula": "SrZn2Ge2", "space_group": "I4/mmm", "share_of_atoms": 0.386, "formation_energy_eV_per_atom": -0.42, "structure_is_from": "the Materials Project"}, {"formula": "SrZnIn3", "space_group": "I4mm", "share_of_atoms": 0.333, "formation_energy_eV_per_atom": -0.421, "structure_is_from": "the Materials Project"}, {"formula": "Sr4Zn51", "space_group": "R-3", "share_of_atoms": 0.144, "formation_energy_eV_per_atom": -0.219, "structure_is_from": "the Materials Project"}, {"formula": "SrZnGe", "space_group": "P6_3/mmc", "share_of_atoms": 0.137, "formation_energy_eV_per_atom": -0.63, "structure_is_by_analogy": true}], "energy_above_that_mixture_meV_per_atom": 32}, "notes_on_the_results": {"notes": ["The formation energy is relative to fcc Sr (ferromagnetic in r²SCAN, unlike the real metal; the moments lower that metal by about 8 meV per Sr atom), hcp Zn, tetragonal In and diamond Ge.", "No lower state came from starting with parallel spins."]}, "run_times": {"relaxation_and_ground_state": ["The learned potential PET-MAD, first guess at the structure, which DFT may not use (5 atoms): 11 s on 4 vCPUs (AMD EPYC).", "r²SCAN single point, 5 runs (5 atoms): from 6 s (288 k-points, light settings) to 10 s (288 k-points, spin-polarised, light settings) on 4 vCPUs (AMD EPYC), summing to 45 s.", "r²SCAN relaxation (5 atoms, 400 k-points, 6 steps): 17 s on 4 vCPUs (AMD EPYC).", "r²SCAN single point with band energies (5 atoms, 400 k-points, bands at 184 k-points): 21 s on 4 vCPUs (AMD EPYC).", "Together these used 6.3 vCPU-minutes."]}}